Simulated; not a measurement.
{"formula": "GaS", "space_group": "P6_3/mmc", "property": "sound speeds, the Debye temperature, and rough estimates of the thermal conductivity", "method": {"name": "Christoffel's equation for sound, starting from the crystal as relaxed in r²SCAN+D4", "program": "dft", "run_in": "r²SCAN+D4", "by_quantity": ["Debye temperature, longitudinal speed of sound, transverse speed of sound: r²SCAN+D4, from the elastic constants"], "in_general": "The elastic constants, from strained cells in the ground state's own method, give the speeds and the Debye temperature. Cahill's model gives the conductivity of a glass, and Slack's formula a rough one for the crystal, with no scattering calculated and the anharmonicity guessed from Poisson's ratio. In our test on 51 measured crystals, with r²SCAN's elastic constants, Slack's was typically off by a factor of 2.6, either way. The ground state's own program gives the stresses. Our own scripts fit the elastic constants to them, and apply the published formulas."}, "structure": {"cell": {"a": 3.58, "c": 15.59}, "sites": [["Ga", "4f", "1/3", "2/3", 0.1719], ["S", "4f", "1/3", "2/3", 0.6034]], "relaxed_in": "r²SCAN+D4", "starting_structure": "a measured one from the Crystallography Open Database"}, "values": {"longitudinal_sound_speed_of_a_polycrystal_in_km/s": 4.08, "shear_sound_speed_of_a_polycrystal_in_km/s": 2.39, "Debye_mean_of_the_sound_speeds_in_km/s": 2.37, "highest_sound_speed_in_any_direction_in_km/s": 5.62, "lowest_sound_speed_in_any_direction_in_km/s": 1.54, "acoustic_impedance_of_a_polycrystal_in_MRayl": 15.9, "Debye_temperature_from_the_elastic_constants_in_K": 254, "least_lattice_thermal_conductivity_at_300_K_by_Cahill's_model_in_W/(m_K)": 0.6, "lattice_thermal_conductivity_at_300_K_by_Slack's_formula_in_W/(m_K)": 2.9}, "notes_on_the_results": {"notes": ["Sound, from the elastic constants by the DFT code's r²SCAN+D4: in a polycrystal 4.08 km/s lengthwise and 2.39 in shear, from a bulk modulus of 35.4 GPa, a shear modulus of 22.2 GPa and a density of 3.91 g/cm³. Its acoustic impedance is 15.9 MRayl.", "The three waves' speeds in km/s are 5.62, 3.42 and 1.54 along a; 3.00, 1.54 and 1.54 along c. Over all directions they range from 1.54 to 5.62.", "Debye temperature: 254 K, from a mean speed of 2.37 km/s, which is over the single crystal's directions and weights the slowest waves most.", "Cahill's model gives 0.60 W/(m K) at 300 K for the conductivity that its lattice would have as a glass, which is roughly the least that it could have.", "Slack's formula gives 2.9 W/(m K) at 300 K, for 8 atoms in the primitive cell and a Grüneisen parameter of 1.46, which is only guessed from Poisson's ratio, 0.24. No scattering of phonons was calculated.", "A scan of these strained cells with the program dftd4 found no sharp step in D4."]}, "run_times": {"this_calculation": ["r²SCAN+D4 relaxation in a fixed cell for the elastic constants, 3 runs (8 atoms, 128 k-points): from 6 s (1 step) to 19 s (4 steps) on 4 vCPUs (Intel Xeon), summing to 35 s.", "r²SCAN+D4 relaxation in a fixed cell for the elastic constants, 2 runs (8 atoms, 128 k-points): 12 s (4 steps) and 48 s (5 steps) on 16 vCPUs (Intel Xeon).", "dftd4, D4 dispersion coefficients under strain (8 atoms): 2 s on 4 vCPUs (AMD EPYC).", "Together these used 18 vCPU-minutes."]}}